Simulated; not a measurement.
{"formula": "Ca2Mg2Cu", "space_group": "Cmc2_1", "property": "orbital make-up of the electronic states", "method": {"name": "r²SCAN, with Löwdin's projections of the states", "program": "our DFT code", "known_error": "In our tests on 61 crystals, our DFT code and VASP agreed within 0.05 eV on a centre and 1 point on a share nine times in ten, but another choice of orbitals often changes a share by 10 to 60% of itself, and typically moves a centre by 0.1 eV, or by 0.3 for an early metal's d and 0.7 for a metal's p."}, "notes": ["Our DFT code projects the states on free atoms' orbitals, made orthogonal by Löwdin's method, and our own script averages over energy, so counts and shares are approximate.", "A shell's centre is the mean energy of the middle 80% of its filled states, over all its element's atoms, and its marks are the means around their 10% and 90% points. Its count includes its share of the bonds, so a formally empty shell has one too.", "Energies are from the Fermi level, and states are counted down to −12 eV. A shell may have gaps between its marks, so its centre is a mean and needn't be a level. Weight in a distant band can pull a mark far out, and the centre too.", "Densities of states are of both spins, and are converged to about 5%, except beside narrow peaks and in dips. Those at the Fermi level are averaged over about 0.1 eV, so beside a steep edge they take in its tail.", "The empty d shell of Ca is projected on for the shares, and not for the counts.", "The d shell of Ca is wide enough to take in part of the neighbours' states, so its weight at the Fermi level can be too high."], "caution": "Some of these results are doubtful; see the notes after them.", "structure": {"cell": {"a": 4.403, "b": 10.895, "c": 10.852}, "sites": [["Ca", "4a", 0, 0.0979, 0], ["Ca", "4a", 0, 0.1914, 0.3346], ["Mg", "4a", 0, 0.1789, 0.6399], ["Mg", "4a", 0, 0.4936, 0.2428], ["Cu", "4a", 0, 0.3966, 1.003]], "relaxed_in": "r²SCAN", "starting_structure": "a calculated one from the Alexandria database"}, "values": {"filled_shells": {"Cu 3d": {"electrons_per_atom": 9.9, "centre_eV": -2.93, "lower_mark_eV": -3.1, "upper_mark_eV": -2.7}}, "states_at_the_fermi_level_per_eV_per_atom": 0.54, "mean_states_per_eV_per_atom_in_ranges_from_the_fermi_level": {"−1.5 to 0 eV": 0.49, "−0.3 to 0 eV": 0.59, "0 to 0.3 eV": 0.49, "0 to 1.5 eV": 0.69}, "shares_at_the_fermi_level_percent": {"Ca 3d": 43, "Cu 3d": 2, "the rest": 55}, "states_at_the_fermi_level_per_eV_per_atom_of_its_element": {"Ca 3d": 0.59, "Cu 3d": 0.053}}, "ground_state": {"method": "r²SCAN", "program": "our DFT code", "energy_above_hull_meV_per_atom": 67, "magnetic_order": "none"}, "notes_on_the_results": {"notes": ["Within 1.5 eV of the Fermi level the density of states, per eV and atom and averaged over about 0.1 eV, is highest (0.90) at +1.10 eV. Within 1.5 eV of the Fermi level it is lowest (0.35) at −1.30 eV.", "The rest of the states lies in shells that aren't named, such as most elements' outer s, or in no orbital, as between the atoms. At the Fermi level it is so large that the named shells are a poor description. Most metals' empty p shells aren't projected on, so their neighbours' counts and shares take in part of that weight."]}, "run_times": {"this_property": ["Our DFT code, r²SCAN single point with density of states, 2 runs (10 atoms, 324 k-points, 1,536-point k-mesh for the density of states): 65 to 78 s each on 16 vCPUs (Intel Xeon).", "Of these, the runs added for the analysis of the shells (methods run: r²SCAN) used 17 vCPU-minutes.", "Of these, the runs added for the analysis of the Fermi level (methods run: r²SCAN) used 21 vCPU-minutes.", "A calculation may also rest on runs that weren't added for it."]}}